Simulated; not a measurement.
{"formula": "CaCo3Ga2", "space_group": "P6/mmm", "property": "plasma frequency and Fermi velocity", "method": {"name": "r²SCAN", "program": "The DFT code and BoltzTraP2 26.3.1", "known_error": "In our tests on 28 metals, its plasma frequencies missed the measured ones by 13% in the median and were mostly too high, most of all in the magnets Fe and FeSn, at 1.7 and 2.6 times the measured."}, "notes": ["BoltzTraP2 interpolated the bands from 630 irreducible k-points. The sums over the Fermi surface are at 300 K, without spin–orbit coupling. The plasma frequency is Drude's, unscreened. All electrons are taken to have one mean free path λ, which isn't calculated. Correlations that make electrons heavier are left out.", "These are the figures of the magnetic order that is given, and can change much with that order.", "The remaining notes are on the crystal's structure and ground state.", "r²SCAN puts the magnetic metals Cr, Fe and Co too low in energy beside many of their compounds, so one that has been made can seem unstable, most of all where that element is among its competing phases.", "r²SCAN can give a metal moments that are too large, or that the real one lacks, and can choose the wrong order."], "structure": {"cell": {"a": 5.087, "c": 4.054}, "sites": [["Ca", "1a", 0, 0, 0], ["Co", "3g", 0.5, 0, 0.5], ["Ga", "2c", "1/3", "2/3", 0]], "relaxed_in": "r²SCAN", "starting_structure": "a calculated one from the Alexandria database"}, "values": {"plasma_frequency_eV": 3.54, "rms_fermi_velocity_1e5_m_per_s": 4.04, "resistivity_times_mean_free_path_1e-16_ohm_m2": 17.0, "lowest_plasma_frequency_eV": 3.03, "highest_plasma_frequency_eV": 4.38, "resistivity_times_mean_free_path_along_best_axis_1e-16_ohm_m2": 12.3, "resistivity_times_mean_free_path_along_worst_axis_1e-16_ohm_m2": 20.9}, "ground_state": {"method": "r²SCAN", "program": "dft", "energy_above_hull_meV_per_atom": 123, "magnetic_order": "antiferromagnetic"}, "notes_on_the_results": {"notes": ["The plasma frequency is 3.03 eV in the ab plane and 4.38 along c, with a root mean square of 3.54. On their own k-mesh, these sums have 0.44 states per eV and atom at the Fermi level.", "The resistivity times λ is 20.9 × 10⁻¹⁶ Ω m² in the ab plane and 12.3 along c, with a harmonic mean of 17.0."]}, "run_times": {"this_property": ["r²SCAN single point with band energies, 8 runs (12 atoms, 600 k-points, spin-polarised): from 17 s (bands at 48 k-points) to 60 s (bands at 320 k-points) on 16 vCPUs (AMD EPYC), summing to 4.8 min.", "BoltzTraP2, band interpolation and Boltzmann transport, 4 runs (12 atoms, 14 bands): from 5 s (48 irreducible k-points) to 10 s (630 irreducible k-points) on 4 vCPUs (AMD EPYC), summing to 28 s.", "Together these used 79 vCPU-minutes."]}}